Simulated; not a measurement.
{"formula": "Ti5Ge3", "space_group": "P6_3/mcm", "property": "relaxed structure and ground state", "method": {"name": "r²SCAN+D3", "program": "dft", "in_general": "The crystal is relaxed with density functional theory in a plane-wave PAW code, using r²SCAN+D3, with spin. That is r²SCAN, a meta-GGA functional, with the D3(BJ) correction for dispersion forces. DFT starts from a learned potential's guess (PET-MAD or PET-OMat) where that lies near the starting structure, and from the starting structure too where the guess goes far. A few collinear magnetic orders are tried wherever a moment survives, and the relaxation keeps the starting symmetry unless such an order lowers it. All this is at 0 K, for perfectly ordered crystals, without zero-point energy, spin–orbit coupling or a Hubbard U. D3 adds an attraction between pairs of atoms, whose strength goes by their elements and their numbers of neighbours. It is used with Becke–Johnson damping and without its three-body term. D4 has one, but its pair terms differ too, since they depend on charges and have other fitted numbers. In the binding between layers, chains or molecules, that difference outweighed the triples in about half of 38 crystals that we compared. For some elements the pairs' strength can change abruptly with the number of neighbours, which put steps of up to 75 meV per atom in the energies of their measured crystals as we scaled the cells. Such steps turned up with Cr, Mn, Fe, Co, Ni, Ge, Mo, Tc, Ru, Pd, In, Sn, W, Re, Tl and Pb, though seldom with some of them."}, "notes": ["The dispersion term of r²SCAN+D3 can change abruptly with an atom's number of neighbours. As we scaled measured crystals' cells, this put steps of up to 5 meV per atom in the energies of some with Ge. We didn't check this crystal or its elements' references for such a step. One could make its cell and energy wrong."], "values": {"volume_Å3_per_atom": 15.72, "density_g_per_cm3": 6.04, "formation_energy_eV_per_atom": -0.779, "band_gap_eV": 0.0, "magnetic_order": "none"}, "structure": {"cell": {"a": 7.505, "c": 5.155}, "sites": [["Ti", "4d", "1/3", "2/3", 0], ["Ti", "6g", 0.2499, 0, 0.25], ["Ge", "6g", 0.6104, 0, 0.25]], "relaxed_in": "r²SCAN+D3", "starting_structure": "a measured one from the Crystallography Open Database", "before_relaxation": {"space_group": "P6_3/mcm", "cell": {"a": 7.537, "c": 5.223}, "sites": [["Ti", "4d", "1/3", "2/3", 0], ["Ti", "6g", 0.23, 0, 0.25], ["Ge", "6g", 0.6, 0, 0.25]]}}, "measured": ["Measured at an unlisted temperature: a = 7.537 Å and c = 5.223 Å (Journal of Metals 3, 772, 1951; COD 1539020). The relaxed volume is 2.1% smaller. In the measured cell, the relaxed fractional coordinates put every atom within 0.15 Å of its measured place."], "notes_on_the_results": {"notes": ["Relaxed Ti₅Ge₃: space group P6_3/mcm, 16 atoms in the primitive cell, 15.72 Å³ per atom, 6.04 g/cm³", "Neighbours: Ti1 has 8 Ti (2 at 2.58 and 6 at 3.14 Å) and 6 Ge at 2.65 Å. Ti2 has 5 Ge (2 at 2.57, 1 at 2.71 and 2 at 2.78 Å) and 10 Ti (4 at 3.14, 4 at 3.19 and 2 at 3.25 Å). Ge has 9 Ti at 2.57 to 2.78 Å and 2 Ge at 3.06 Å.", "Formation energy: −0.779 eV per atom, from ω-Ti (space group P6/mmm; r²SCAN+D3 puts this form 22 meV per atom lower than hcp Ti) and Ge (space group Fd-3m).", "Magnetism: no moments. No lower state came from starting with parallel or opposed spins.", "Band gap (r²SCAN+D3): none, so it is a metal. The density of states at the Fermi level, averaged over about 0.1 eV, is 0.54 per eV per atom."]}, "run_times": {"this_calculation": ["r²SCAN+D3 single point, 9 runs (16 atoms): from 9 s (175 k-points, light settings) to 42 s (175 k-points, spin-polarised, light settings) on 4 vCPUs (AMD EPYC), summing to 3.5 min.", "r²SCAN+D3 single point, 3 runs (spin-polarised, light settings): from 12 s (16 atoms, 175 k-points) to 68 s (32 atoms, 100 k-points) on 16 vCPUs, summing to 2.4 min.", "r²SCAN+D3 relaxation (16 atoms, 175 k-points, 6 steps): 5 s on 16 vCPUs (AMD EPYC).", "r²SCAN+D3 single point with band energies (16 atoms, 216 k-points, bands at 104 k-points): 25 s on 16 vCPUs (Intel Xeon).", "s-dftd3, D3 dispersion energies at several volumes (16 atoms): 1 s on 4 vCPUs (AMD EPYC).", "Together these used 60 vCPU-minutes."]}}